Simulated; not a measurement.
{"formula": "Mg3Mo2O8(SeO3)", "space_group": "P-1", "property": "band gap under pressure", "method": {"name": "r²SCAN, from cells of slightly less and more volume with the shape and atoms relaxed, at 0 K", "program": "dft", "known_error": "In our tests of r²SCAN on nine mostly stiff crystals without moments, the gap's dE/d ln V was on average 1.0 eV from the measured one and its dE/dP 7 meV per GPa, though a soft crystal's error per GPa can be many times that."}, "notes": ["The remaining notes are on the crystal's structure and ground state.", "In a wide-gap oxide of Ti, V, Nb, Ta, Mo or W, the gap in r²SCAN is typically 0 to 15% below the measured edge of absorption, by our tests."], "caution": "Some of these results are doubtful; see the notes after them.", "values": {"gap_slope_with_pressure_meV_per_GPa": -1.4, "gap_slope_with_log_volume_eV": 0.14, "least_direct_gap_slope_with_log_volume_eV": 0.17, "hydrostatic_bulk_modulus_GPa": 104}, "structure": {"cell": {"a": 6.533, "b": 6.549, "c": 10.007, "alpha": 74.41, "beta": 87.04, "gamma": 85.1}, "sites": [["Mg", "2i", 0.0323, 0.2985, 0.1258], ["Mg", "2i", 0.2326, 0.689, 0.6095], ["Mg", "2i", 0.3397, 0.3184, 0.8709], ["Mo", "2i", 0.1081, 0.7058, 0.2354], ["Mo", "2i", 0.2122, 0.2844, 0.4999], ["Se", "2i", 0.4716, 0.8538, 0.8151], ["O", "2i", 0.0152, 0.3669, 0.9088], ["O", "2i", 0.0637, 0.9787, 0.1934], ["O", "2i", 0.0832, 0.3404, 0.3273], ["O", "2i", 0.124, 0.6501, 0.4346], ["O", "2i", 0.2027, 0.0114, 0.557], ["O", "2i", 0.218, 0.354, 0.6723], ["O", "2i", 0.2895, 0.668, 0.8136], ["O", "2i", 0.3399, 0.9962, 0.9086], ["O", "2i", 0.3507, 0.3008, 0.0747], ["O", "2i", 0.3662, 0.6648, 0.1979], ["O", "2i", 0.4654, 0.32, 0.4456]], "relaxed_in": "r²SCAN", "starting_structure": "a guess, made by putting other elements into another crystal's structure, and relaxing or resizing it with learned potentials"}, "ground_state": {"method": "r²SCAN", "program": "dft", "energy_above_hull_meV_per_atom": 5, "band_gap_eV": 3.09, "magnetic_order": "none"}, "notes_on_the_results": {"notes": ["With 2% less and more volume (steps of 0.02 in ln V), and the shape and atoms relaxed, the pressure changes by +2.18 and −1.98 GPa, which is a bulk modulus of 104 GPa. Each 1% of volume changes a by 0.33%, b by 0.35% and c by 0.28%, and the angles too.", "The r²SCAN gap changes by −1 meV when squeezed and by +4 meV when stretched, so dE/d ln V is 0.14 eV and dE/dP is −1.4 meV per GPa. The two sides differ, so that slope is rough.", "The least direct gap changes by −2 meV when squeezed and by +5 meV when stretched, so its dE/d ln V is 0.17 eV and its dE/dP is −1.6 meV per GPa. The two sides differ, so that slope is rough.", "A slope of under 1 eV in the volume is within the method's error, so even its sign is unsure."]}, "run_times": {"this_property": ["r²SCAN relaxation in a fixed cell, 9 runs (34 atoms, 108 k-points): from 33 s (4 steps) to 2.7 min (6 steps) on 16 vCPUs, summing to 14 min.", "r²SCAN single point with band energies, 3 runs (34 atoms, 24 k-points, bands at 70 k-points): 11 to 14 s each on 16 vCPUs (AMD EPYC), summing to 38 s.", "Together these used 3.9 vCPU-hours."]}}